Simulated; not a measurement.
{"step": "Al(CH3CH(CH3)O)I2* → Al(CH3CH(CH3)O)I* + I*", "face": "γ-TiAl(110)", "about": "Part of a network of reactions for the thermal atomic layer deposition of TiAl on itself. The slab was cut from the crystal at rev-vdW-DF2's lattice (a = 2.808, c = 4.064 Å), and is 8.4 Å thick, with its lowest 57% of atoms held and Al outermost. Its indices are those of the usual four-atom cell, whose a is √2 times that one. In rev-vdW-DF2 it had the lowest surface energy, by only 1 to 3%, of 8 endings of 5 low-index faces that aren't polar, each in its smallest cell, at chemical potentials midway between those of the film's equilibria with its two neighbouring solids. In rev-vdW-DF2's tests of this slab with Cl, CO and an adatom, a finer k-mesh than the energies' moved an energy of adsorption by up to 0.02 eV (1.3%), a wider cell (where the site was the same) by 0.02 eV (1.4%), and more held layers by 0.09 eV (6.0%), where the percentages are of those energies' mean size. The film is taken to be this form of the crystal, though it may grow in another, or be amorphous. The clean slab has no moment in rev-vdW-DF2, but r²SCAN+rVV10 has a magnetic state that is 5 meV an atom lower, which isn't used.", "method": "Plane-wave PAW DFT in our DFT code. rev-vdW-DF2 made the structures and vibrations, from starts that learned potentials proposed, and r²SCAN+rVV10, optB88-vdW and RPBE are single points on those structures. optB88-vdW is close kin to rev-vdW-DF2, so their agreement shows little, and RPBE has no dispersion, so it binds large fragments too weakly. A star marks what is adsorbed. Each fragment is alone in its cell on a clean face, where a film that grows is crowded and rough. Energies are electronic, with no zero-point energy unless they say so. The slab is Al48Ti36, with its lowest 48 atoms held, in a cell of 1.37 nm² by 27.5 Å, with a dipole correction. Its k-mesh is 2×2 shifted for structures and 3×3 for energies, which are extrapolated from a Gaussian smearing of 0.2 eV. Each energy had a search for lower electronic states. rev-vdW-DF2's also tested for a magnet, and the other methods have spin only where it found one. Wavenumbers are with the slab held still, so by the reduced mass the stretch of a bond to one of its atoms is too low, by up to about half where that atom is much the lighter. Reactants and products are each at their lowest found, and apart, from runs that aren't among those timed here. Free molecules and solids were relaxed in rev-vdW-DF2 too, in cells and meshes of their own, and each method has one cutoff for them and the slab. Atoms count as bonded within 1.22 times the sum of their covalent radii plus 0.1 Å, and hollows of different stacking aren't told apart.", "search": "The learned potential PET-MAD began 18 scans and 40 guesses with the bonds half made, and refined the lowest, which it also tried at 24 other places. Another learned potential climbed from 32 copies of the lowest tops. DFT tried 4 of the lowest paths, and a lower one may exist. Moves between sites and conformers are taken to be faster than the step. One calculator jumped between all these structures, which is the likely cause of any warning on its trajectory's energy.", "known_errors": ["Against 15 barriers of small molecules on Ru, Rh, Ir and NiAl, derived from measurements (three are those of functionals that match molecular beams, one of them RPBE), the mean absolute error was 0.41 eV (46% of the mean size) in rev-vdW-DF2, 0.50 (55%) in r²SCAN+rVV10, 0.35 (39%) in optB88-vdW and 0.16 (18%) in RPBE. On average rev-vdW-DF2 put the 7 from the gas 0.56 eV (77%) too low, the 5 splittings on the surface 0.29 eV (31%) too low and the 3 recombinations 0.28 eV (22%) too high. In rev-vdW-DF2, 29 differences between them of over 0.2 eV (0.87 on average) were 58% off, and 86% had the right sign. So rev-vdW-DF2 missed our pass mark (0.2 eV and 25%, with differences under 50% off and 85% right in sign). RPBE met it. Trends between faces are barely tested. No measured case had a halogen, a precursor or a large ligand, or was on Mo or a silicide.", "In all 26 whole reactions that were checked against tabulated enthalpies (of metal halides, carbonyls and RuO₄), all four methods put the way from the gaseous precursor to the film too far uphill, by a mean 1.6 to 1.9 eV a molecule (47% to 57% of the mean size). Their spread doesn't show this error, and how it's shared among the steps is unknown.", "A random 162 steps were searched again on PET-MAD alone, about three times as hard and from another seed. In rev-vdW-DF2 its top was over 0.1 eV lower (about 14% of a typical barrier) in 24, and that much higher in 11. Only 10 of the lower ones were converged saddles that lead to the products, and those were at most 0.5 eV lower.", "As a test of the program alone, VASP made r²SCAN+rVV10 single points on the same structures for 1099 steps of smaller fragments without spin. Its barriers differed from our DFT code's by a mean 0.004 eV (0.6% of their mean size), and by at most 0.03."], "outcome": "The top is a saddle that was converged on DFT's forces, with a negative curvature along its mode. DFT relaxations from its two sides gave the structures before and after it. Those could stop at 0.05 eV/Å, so either may be a shelf and no true minimum.", "top_above_the_reactants_eV": {"rev-vdW-DF2": 0.1, "r²SCAN+rVV10": 0.13, "optB88-vdW": 0.1, "RPBE": 0.08, "range": "0.05 eV, 49% of their mean size (0.03 eV without RPBE)"}, "top_above_the_free_molecule_eV": {"rev-vdW-DF2": -2.73, "r²SCAN+rVV10": -2.89, "optB88-vdW": -2.78, "RPBE": -1.43, "range": "1.46 eV, 59% of their mean size (0.16 eV without RPBE)", "signs": "agree"}, "reaction_energy_eV": {"rev-vdW-DF2": 0.16, "r²SCAN+rVV10": 0.19, "optB88-vdW": 0.17, "RPBE": 0.01, "range": "0.18 eV, 136% of their mean size (0.03 eV without RPBE)", "signs": "too near zero to tell"}, "rates": {"about": "By transition-state theory, at kT/h over the highest in free energy of the top and the two sides, with no tunnelling, diffusion or count of equivalent paths. Where two fragments meet, a constant is per site, and is to be multiplied by both coverages. The adsorbate's atoms vibrate harmonically on a rigid slab, with imaginary modes and those under 50 cm⁻¹ raised to that, which understates the entropy of what is loosely bound.", "°C": [200, 300, 400], "forward": {"rev-vdW-DF2_zero_point_change_to_the_top_eV": -0.01, "rev-vdW-DF2_prefactor_over_the_top_at_300_°C_per_s": "2.8e+12", "log10_rate_constant_per_s": {"rev-vdW-DF2": [11.5, 11.6, 11.8], "r²SCAN+rVV10": [11.1, 11.4, 11.5], "optB88-vdW": [11.5, 11.6, 11.8], "RPBE": [11.6, 11.8, 11.9], "range": [0.5, 0.4, 0.4], "range_without_RPBE": [0.4, 0.2, 0.3]}}, "backward": {"rev-vdW-DF2_zero_point_change_to_the_top_eV": 0.0, "rev-vdW-DF2_prefactor_over_the_top_at_300_°C_per_s": "1.4e+12", "log10_rate_constant_per_s": {"rev-vdW-DF2": [12.8, 12.7, 12.6], "r²SCAN+rVV10": [12.8, 12.7, 12.6], "optB88-vdW": [12.9, 12.8, 12.7], "RPBE": [11.4, 11.5, 11.6], "range": [1.5, 1.3, 1.1], "range_without_RPBE": [0.1, 0.1, 0.1]}}, "from_the_gas": {"about": "Of an ideal gas that is trapped at every collision, and then either leaves or takes this step, on 15 sites a nm².", "collisions_per_site_and_s_at_10_Pa": [4400.0, 4000.0, 3700.0], "log10_chance_per_collision": {"rev-vdW-DF2": [0.0, 0.0, 0.0], "r²SCAN+rVV10": [0.0, 0.0, 0.0], "optB88-vdW": [0.0, 0.0, 0.0], "RPBE": [0.0, 0.0, 0.0], "range": [0.0, 0.0, 0.0], "range_without_RPBE": [0.0, 0.0, 0.0]}}}, "in_rev-vdW-DF2": {"apart": {"Al(CH3CH(CH3)O)I2*": "Al to 4 Al and 1 Ti; O to 1 Al; I to 1 Al (×2)", "Al(CH3CH(CH3)O)I*": "Al to 4 Al and 1 Ti; O to 1 Al", "I*": "I to 2 Al"}, "along_the_path": {"before": {"eV_against_the_top_on_the_structures_mesh": -0.09, "parting_Al1–I13_Å": 2.74, "bonded": "Al to 4 Al and 1 Ti; O to 1 Al; I to 1 Al (×2)"}, "top": {"eV_against_the_top_on_the_structures_mesh": 0.0, "parting_Al1–I13_Å": 3.3, "bonded": "Al to 4 Al and 1 Ti; O to 1 Al; I to 2 Al"}, "after": {"eV_against_the_top_on_the_structures_mesh": -0.03, "parting_Al1–I13_Å": 3.82, "bonded": "Al to 4 Al and 1 Ti; O to 1 Al; I to 2 Al"}}, "at_the_top": {"bonds_to_the_slab_Å": {"Al1–Ti(s)": [2.62], "Al1–Al(s)": [2.73, 2.85, 2.87, 2.98], "O12–Al(s)": [1.9], "I13–Al(s)": [2.77, 3.21]}, "own_bonds_Å": {"C2–C6": 1.52, "C6–C8": 1.52, "Al1–O12": 1.84, "C6–O12": 1.47, "Al1–I14": 2.59}, "bader_charge_e": -1.32, "bader_charges_e": {"Al1": 1.0, "C2": 0.03, "C6": 0.45, "C8": 0.02, "O12": -1.47, "I13": -0.67, "I14": -0.7}, "work_function_eV": {"clean": 4.29, "with_it": 4.33}, "d_band_centre_of_the_bonded_atoms_when_clean_eV": 1.13, "largest_move_of_a_slab_atom_Å": 0.24, "wavenumbers_cm-1": "24i 20 30 40 49 62 85 89 92 117 146 163 232 253 314 329 366 421 431 582 817 901 904 914 1085 1124 1157 1315 1332 1349 1365 1421 1428 1439 1446 2925 2929 2940 2996 3003 3019 3023", "structure_Å": "Al1 0.00 0.00 1.34; C2 1.30 2.86 3.57; H3 1.77 3.60 2.91; H4 0.21 2.91 3.43; H5 1.53 3.13 4.61; C6 1.82 1.46 3.27; H7 1.35 0.74 3.96; C8 3.33 1.35 3.37; H9 3.66 1.60 4.39; H10 3.67 0.33 3.13; H11 3.82 2.06 2.67; O12 1.39 1.05 1.93; I13 1.76 -2.48 2.63; I14 -1.75 -0.06 3.26; Ti(s) -0.07 -0.12 -1.27; Al(s) 2.02 -1.53 0.04; Al(s) -2.19 -1.51 0.00; Al(s) 2.08 1.34 0.18; Al(s) -2.20 1.28 0.01; Al(s) 1.93 -4.34 0.02"}}, "notes": ["No barrier was sought between the gas and its adsorbed state.", "In rev-vdW-DF2, r²SCAN+rVV10, optB88-vdW the top lies below the reactants or the products, so the barrier is only the rise to the higher of those."], "run_times": ["a search for a fragment's poses with the learned potential PET-MAD (98 atoms): 828 s on 16 vCPUs (AMD EPYC).", "a search for a step's saddles with the learned potential PET-MAD (98 atoms): 1,702 s on 16 vCPUs (Intel Xeon).", "rev-vdW-DF2 search for a saddle and its ends in our DFT code, with the learned potential PET-MAD choosing the steps, 2 runs (98 atoms): 520 to 624 s each on 16 vCPUs (AMD EPYC, Intel Xeon).", "rev-vdW-DF2 relaxation of a slab in our DFT code (84 atoms): 24 s on 16 vCPUs (AMD EPYC).", "rev-vdW-DF2 single point on a slab in our DFT code, with a search for lower electronic states, 3 runs (84 to 98 atoms): 22 to 700 s each on 16 vCPUs (AMD EPYC).", "r²SCAN+rVV10 single point on a slab in our DFT code, with a search for lower electronic states, 2 runs (84 to 98 atoms): 122 to 202 s each on 16 vCPUs (AMD EPYC).", "optB88-vdW single point on a slab in our DFT code, with a search for lower electronic states, 2 runs (84 to 98 atoms): 37 to 51 s each on 16 vCPUs (AMD EPYC).", "RPBE single point on a slab in our DFT code, with a search for lower electronic states, 2 runs (84 to 98 atoms): 27 to 72 s each on 16 vCPUs (AMD EPYC, Intel Xeon).", "searches for saddles and their ends with a learned potential, and not DFT (98 atoms): 19 s on one shared H100.", "rev-vdW-DF2 force constants of an adsorbate by finite differences in our DFT code, 3 runs (98 atoms): 369 to 526 s each on 16 vCPUs (AMD EPYC)."]}